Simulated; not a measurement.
{"formula": "C20H34N4O8", "space_group": "P-1", "property": "electric field gradients and quadrupole couplings", "method": {"name": "r²SCAN+rVV10", "program": "dft", "known_error": "In our tests on 74 crystals, 83 quadrupole couplings of various elements lay typically 10% from the measured ones, and within 25% four times in five, though small ones can be far off."}, "notes": ["The gradients are for atoms at rest. Vzz is the tensor's principal value of largest size. A coupling is the size of eQVzz/h, for the isotope's tabulated quadrupole moment Q (Stone, IAEA, INDC(NDS)-0833, 2021). A site's number counts its element's sites in the structure's order.", "Our tests had no ²H, and no ¹⁴N in a molecule. Where water or a CH₃, NH₃ or NH₄ group turns, a measured coupling is an average, and can be far smaller.", "The remaining notes are on the crystal's structure and ground state.", "In a crystal of molecules, the gap in r²SCAN+rVV10 was typically 35 to 45% narrower than by G₀W₀ in our tests."], "caution": "Some of these results are doubtful; see the notes after them.", "structure": {"cell": {"a": 6.423, "b": 7.608, "c": 11.368, "alpha": 77.79, "beta": 76.87, "gamma": 79.73}, "sites": [["C", "2i", 0.044, 0.0205, 0.2764], ["C", "2i", 0.1452, 0.1938, 0.2275], ["C", "2i", 0.1737, 0.9477, 0.636], ["C", "2i", 0.2115, 0.6212, 0.7434], ["C", "2i", 0.275, 0.6848, 0.1], ["C", "2i", 0.2841, 0.1178, 0.5958], ["C", "2i", 0.3135, 0.9885, 0.9624], ["C", "2i", 0.3212, 0.7894, 0.6942], ["C", "2i", 0.392, 0.8476, 0.0485], ["C", "2i", 0.4202, 0.1388, 0.9138], ["H", "2i", 0.0204, 0.9651, 0.1997], ["H", "2i", 0.0052, 0.2824, 0.5558], ["H", "2i", 0.0445, 0.6994, 0.9065], ["H", "2i", 0.0613, 0.4579, 0.1323], ["H", "2i", 0.1598, 0.9211, 0.3209], ["H", "2i", 0.1445, 0.9145, 0.5521], ["H", "2i", 0.1837, 0.2465, 0.301], ["H", "2i", 0.1693, 0.5693, 0.6705], ["H", "2i", 0.1657, 0.9799, 0.9348], ["H", "2i", 0.2379, 0.3863, 0.5179], ["H", "2i", 0.2928, 0.1726, 0.1597], ["H", "2i", 0.3161, 0.5161, 0.7918], ["H", "2i", 0.3172, 0.6, 0.337], ["H", "2i", 0.3732, 0.8285, 0.7691], ["H", "2i", 0.3584, 0.2456, 0.8461], ["H", "2i", 0.3936, 0.703, 0.4207], ["H", "2i", 0.4671, 0.7568, 0.6277], ["O", "2i", 0.121, 0.6701, 0.0513], ["O", "2i", 0.2969, 0.6147, 0.4229], ["O", "2i", 0.3331, 0.5719, 0.1881], ["O", "2i", 0.4749, 0.1119, 0.6035], ["N", "2i", 0.007, 0.6625, 0.8316], ["N", "2i", 0.1675, 0.2707, 0.5509]], "relaxed_in": "r²SCAN+rVV10", "starting_structure": "a measured one from the Crystallography Open Database"}, "values": {"sites": {"C1": {"Vzz_1e21_V_per_m2": -0.82, "asymmetry": 0.73}, "C2": {"Vzz_1e21_V_per_m2": 3.57, "asymmetry": 0.22}, "C3": {"Vzz_1e21_V_per_m2": 0.51, "asymmetry": 0.79}, "C4": {"Vzz_1e21_V_per_m2": 3.68, "asymmetry": 0.23}, "C5": {"Vzz_1e21_V_per_m2": 3.69, "asymmetry": 0.23}, "C6": {"Vzz_1e21_V_per_m2": 3.97, "asymmetry": 0.4}, "C7": {"Vzz_1e21_V_per_m2": 3.21, "asymmetry": 0.07}, "C8": {"Vzz_1e21_V_per_m2": -0.83, "asymmetry": 0.82}, "C9": {"Vzz_1e21_V_per_m2": 2.84, "asymmetry": 0.31}, "C10": {"Vzz_1e21_V_per_m2": 3.33, "asymmetry": 0.04}, "H1": {"Vzz_1e21_V_per_m2": 2.72, "asymmetry": 0.02, "isotope": "2H", "quadrupole_coupling_size_MHz": 0.188, "highest_NQR_line_MHz": 0.142}, "H2": {"Vzz_1e21_V_per_m2": 3.13, "asymmetry": 0.18, "isotope": "2H", "quadrupole_coupling_size_MHz": 0.216, "highest_NQR_line_MHz": 0.172}, "H3": {"Vzz_1e21_V_per_m2": 2.46, "asymmetry": 0.03, "isotope": "2H", "quadrupole_coupling_size_MHz": 0.17, "highest_NQR_line_MHz": 0.129}, "H4": {"Vzz_1e21_V_per_m2": 2.17, "asymmetry": 0.05, "isotope": "2H", "quadrupole_coupling_size_MHz": 0.15, "highest_NQR_line_MHz": 0.115}, "H5": {"Vzz_1e21_V_per_m2": 2.7, "asymmetry": 0.03, "isotope": "2H", "quadrupole_coupling_size_MHz": 0.187, "highest_NQR_line_MHz": 0.142}, "H6": {"Vzz_1e21_V_per_m2": 2.67, "asymmetry": 0.02, "isotope": "2H", "quadrupole_coupling_size_MHz": 0.184, "highest_NQR_line_MHz": 0.139}, "H7": {"Vzz_1e21_V_per_m2": 2.68, "asymmetry": 0.07, "isotope": "2H", "quadrupole_coupling_size_MHz": 0.185, "highest_NQR_line_MHz": 0.142}, "H8": {"Vzz_1e21_V_per_m2": 2.68, "asymmetry": 0.06, "isotope": "2H", "quadrupole_coupling_size_MHz": 0.185, "highest_NQR_line_MHz": 0.142}, "H9": {"Vzz_1e21_V_per_m2": 2.93, "asymmetry": 0.03, "isotope": "2H", "quadrupole_coupling_size_MHz": 0.203, "highest_NQR_line_MHz": 0.154}, "H10": {"Vzz_1e21_V_per_m2": 3.05, "asymmetry": 0.16, "isotope": "2H", "quadrupole_coupling_size_MHz": 0.211, "highest_NQR_line_MHz": 0.166}, "H11": {"Vzz_1e21_V_per_m2": 2.73, "asymmetry": 0.06, "isotope": "2H", "quadrupole_coupling_size_MHz": 0.189, "highest_NQR_line_MHz": 0.145}, "H12": {"Vzz_1e21_V_per_m2": 2.66, "asymmetry": 0.06, "isotope": "2H", "quadrupole_coupling_size_MHz": 0.184, "highest_NQR_line_MHz": 0.14}, "H13": {"Vzz_1e21_V_per_m2": 3.33, "asymmetry": 0.11, "isotope": "2H", "quadrupole_coupling_size_MHz": 0.23, "highest_NQR_line_MHz": 0.179}, "H14": {"Vzz_1e21_V_per_m2": 2.73, "asymmetry": 0.02, "isotope": "2H", "quadrupole_coupling_size_MHz": 0.188, "highest_NQR_line_MHz": 0.142}, "H15": {"Vzz_1e21_V_per_m2": 2.93, "asymmetry": 0.04, "isotope": "2H", "quadrupole_coupling_size_MHz": 0.202, "highest_NQR_line_MHz": 0.154}, "H16": {"Vzz_1e21_V_per_m2": 3.16, "asymmetry": 0.12, "isotope": "2H", "quadrupole_coupling_size_MHz": 0.218, "highest_NQR_line_MHz": 0.17}, "H17": {"Vzz_1e21_V_per_m2": 2.8, "asymmetry": 0.02, "isotope": "2H", "quadrupole_coupling_size_MHz": 0.194, "highest_NQR_line_MHz": 0.146}, "O1": {"Vzz_1e21_V_per_m2": -11.7, "asymmetry": 0.7, "isotope": "17O", "quadrupole_coupling_size_MHz": 7.22, "highest_NQR_line_MHz": 2.01}, "O2": {"Vzz_1e21_V_per_m2": -12.3, "asymmetry": 0.84, "isotope": "17O", "quadrupole_coupling_size_MHz": 7.6, "highest_NQR_line_MHz": 2.06}, "O3": {"Vzz_1e21_V_per_m2": -13.7, "asymmetry": 0.41, "isotope": "17O", "quadrupole_coupling_size_MHz": 8.51, "highest_NQR_line_MHz": 2.47}, "O4": {"Vzz_1e21_V_per_m2": -13.7, "asymmetry": 0.43, "isotope": "17O", "quadrupole_coupling_size_MHz": 8.45, "highest_NQR_line_MHz": 2.45}, "N1": {"Vzz_1e21_V_per_m2": -2.63, "asymmetry": 0.76, "Vzz_axis": "at 49° to the line to its nearest atom, an H", "isotope": "14N", "quadrupole_coupling_size_MHz": 1.3, "highest_NQR_line_MHz": 1.22}, "N2": {"Vzz_1e21_V_per_m2": -6.14, "asymmetry": 0.31, "Vzz_axis": "at 88° to the line to its nearest atom, an H", "isotope": "14N", "quadrupole_coupling_size_MHz": 3.04, "highest_NQR_line_MHz": 2.51}}}, "ground_state": {"method": "r²SCAN+rVV10", "program": "dft", "energy_above_hull_meV_per_atom": 96, "magnetic_order": "none"}, "notes_on_the_results": {"notes": ["By Löwdin's projections, N1's p orbital along the axis of Vzz holds 1.42 electrons, and the two across it 1.27 each on average; N2's p orbital along the axis of Vzz holds 1.64 electrons, and the two across it 1.30 each on average. These counts move charge from anions to cations, so they compare only between sites with like neighbours, and to about 0.03 electron. In our tests such counts followed large changes of a gradient, but not always those of about 10%.", "Where the asymmetry is near 1, Vzz's sign and axis say little.", "The remaining notes are on the crystal's structure and ground state.", "Its volume ends 6% smaller than in the measured structure from which it began. The calculation leaves out thermal and zero-point expansion."]}, "run_times": {"this_property": ["r²SCAN+rVV10 single point with electric field gradients (66 atoms, 84 k-points): 22 s on 16 vCPUs (AMD EPYC).", "r²SCAN+rVV10 single point (66 atoms, 84 k-points): 41 s on 16 vCPUs (AMD EPYC).", "Together these used 17 vCPU-minutes."]}}